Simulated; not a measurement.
{"formula": "Ba2SmInSe5", "space_group": "Cmc2_1", "property": "relaxed structure and ground state", "method": {"name": "r²SCAN+D3", "program": "our DFT code", "in_general": "The crystal is relaxed with density functional theory in our DFT code, a plane-wave PAW code, using r²SCAN+D3, with spin. That is r²SCAN, a meta-GGA functional, with the D3(BJ) correction for dispersion forces. DFT starts from a learned potential's guess (PET-MAD or PET-OMat) where that lies near the starting structure, and from the starting structure too where the guess goes far. A few collinear magnetic orders are tried wherever a moment survives, and the relaxation keeps the starting symmetry unless such an order lowers it. All this is at 0 K, for perfectly ordered crystals, without zero-point energy, spin–orbit coupling or a Hubbard U. D3 adds an attraction between pairs of atoms, whose strength goes by their elements and their numbers of neighbours. It is used with Becke–Johnson damping and without its three-body term. D4 has one, but its pair terms differ too, since they depend on charges and have other fitted numbers. In the binding between layers, chains or molecules, that difference outweighed the triples in about half of 38 crystals that we compared. For some elements the pairs' strength can change abruptly with the number of neighbours, which put steps of up to 75 meV per atom in the energies of their measured crystals as we scaled the cells. Such steps turned up with Cr, Mn, Fe, Co, Ni, Ge, Mo, Tc, Ru, Pd, In, Sn, W, Re, Tl and Pb, though seldom with some of them.", "caveats": ["Sm's empty 4f level may really lie below the conduction band, and narrow the gap.", "Holding 4f in the core leaves false steps in formation energy. Beyond La's own error against measurement, our sesquioxides in plain r²SCAN are bound too weakly by 0.4 eV for each Pr, 0.25 for Nd and 0.1 for Sm, and too strongly by up to 0.1 for Tb to Er and 0.2 for Tm.", "The steps are smaller in alloys. The energy above competing phases mostly cancels these steps. A frozen 4f shell overstates the lanthanides' contraction. In our r²SCAN tests against measured cells, insulators' volumes were typically 2% too large with Pr or Nd and 1 to 2% too small with Dy to Tm, against 0.5% too large with Y, La or Lu.", "Our PAW files hold the 4f electrons of Sm in the core, as those of a trivalent ion, so its 4f moments and levels are left out unless a method treats that shell by name."]}, "notes": ["Sm is calculated as trivalent, with its 4f electrons held in the core, so their moment and levels are left out. Its PAW file is pslibrary's, regenerated by Quantum ESPRESSO 7.5's atomic code with an added f projector that was set by agreement with VASP.", "Holding 4f in the core leaves false steps in formation energy. Beyond La's own error against measurement, our sesquioxides in plain r²SCAN are bound too weakly by 0.4 eV for each Pr, 0.25 for Nd and 0.1 for Sm, and too strongly by up to 0.1 for Tb to Er and 0.2 for Tm. Gd's and Lu's, with 4f in the valence, are 0.15 and 0.2 too weak on that scale. The steps are smaller in alloys. The energy above competing phases mostly cancels these steps. A frozen 4f shell overstates the lanthanides' contraction. In our r²SCAN tests against measured cells, insulators' volumes were typically 2% too large with Pr or Nd and 1 to 2% too small with Dy to Tm, against 0.5% too large with Y, La or Lu. Sm's empty 4f level may really lie below the conduction band, and narrow the gap.", "The dispersion term of r²SCAN+D3 can change abruptly with an atom's number of neighbours. As we scaled measured crystals' cells, this put steps of up to 5 meV per atom in the energies of some with In. We didn't check this crystal or its elements' references for such a step. One could make its cell and energy wrong."], "values": {"volume_Å3_per_atom": 30.15, "density_g_per_cm3": 5.72, "band_gap_eV": 1.56, "least_direct_gap_eV": 1.56, "magnetic_order_without_4f_moments": "none"}, "structure": {"cell": {"a": 4.3, "b": 18.922, "c": 13.339}, "sites": [["Ba", "4a", 0, 0.1164, 0], ["Ba", "4a", 0, 0.1312, 0.3671], ["Sm", "4a", 0, 0.211, 0.664], ["In", "4a", 0, 0.4483, 0.245], ["Se", "4a", 0, 0.048, 0.6326], ["Se", "4a", 0, 0.2909, 0.0206], ["Se", "4a", 0, 0.3143, 0.3152], ["Se", "4a", 0, 0.3585, 0.681], ["Se", "4a", 0, 0.4949, 0.9162]], "relaxed_in": "r²SCAN+D3", "starting_structure": "a measured one from the Crystallography Open Database", "before_relaxation": {"space_group": "Cmc2_1", "cell": {"a": 4.287, "b": 18.805, "c": 13.25}, "sites": [["Ba", "4a", 0, 0.1162, 0], ["Ba", "4a", 0, 0.1312, 0.3675], ["Sm", "4a", 0, 0.2108, 0.6642], ["In", "4a", 0, 0.4486, 0.2447], ["Se", "4a", 0, 0.0481, 0.6324], ["Se", "4a", 0, 0.291, 0.0208], ["Se", "4a", 0, 0.3143, 0.3153], ["Se", "4a", 0, 0.3588, 0.6814], ["Se", "4a", 0, 0.4948, 0.9163]]}}, "measured": ["Measured at 153 K: a = 4.287 Å, b = 18.805 Å and c = 13.250 Å (Yin et al., Inorganic Chemistry, 2012; COD 4329520). The relaxed volume is 1.6% larger. In the measured cell, the relaxed fractional coordinates put every atom within 0.01 Å of its measured place."], "notes_on_the_results": {"notes": ["Relaxed Ba₂SmInSe₅: space group Cmc2_1, 18 atoms in the primitive cell, 30.15 Å³ per atom, 5.72 g/cm³", "Neighbours: Ba1 and Ba2 have 8 Se at 3.27 to 3.88 Å [more Se from 4.61 Å]. Sm has 6 Se at 2.80 to 3.11 Å [SmSe₆ octahedron, uneven bonds, angles 84 to 97°]. In has 4 Se (1 at 2.52, 2 at 2.62 and 1 at 2.70 Å) [InSe₄, with angles of 95, 103, 110 and 120°]. Se1 has 2 In at 2.62 Å (110° apart), 1 Sm at 3.11 Å and 2 Ba at 3.58 and 3.88 Å. Se2 has 2 Sm at 2.88 Å (97° apart) and 3 Ba at 3.31 Å. Se3 has 1 In at 2.70 Å, 2 Sm at 2.99 Å and 3 Ba (2 at 3.52 and 1 at 3.53 Å). Se4 has 1 Sm at 2.80 Å and 4 Ba (2 at 3.27 and 2 at 3.29 Å). Se5 has 1 In at 2.52 Å and 4 Ba (2 at 3.28 and 2 at 3.34 Å). The shortest Sm–In distance is 3.86 Å.", "Formation energy: −1.945 eV per atom, from bcc Ba (space group Im-3m), rhombohedral Sm (space group R-3m), fcc In (space group Fm-3m, not its usual form) and trigonal Se (space group P3_121).", "Magnetism: no moments survive from a start with parallel spins. Sm's 4f moment is left out, since its 4f electrons are held in the core.", "Band gap (r²SCAN+D3): 1.56 eV, direct, at Γ."]}, "run_times": {"this_calculation": ["The learned potential PET-OMat, first guess at the structure, which DFT may not use (18 atoms): 9 s on 4 vCPUs (AMD EPYC).", "Our DFT code, r²SCAN+D3 single point, 2 runs (18 atoms): 43 s (80 k-points) and 69 s (20 k-points, spin-polarised) on 4 vCPUs.", "Our DFT code, r²SCAN+D3 relaxation (18 atoms, 20 k-points, 6 steps): 22 s on 16 vCPUs (Intel Xeon).", "Our DFT code, r²SCAN+D3 single point with band energies (18 atoms, 20 k-points, bands at 54 k-points): 52 s on 16 vCPUs (Intel Xeon).", "Our DFT code, r²SCAN+D3 single point with band energies (18 atoms, 20 k-points, bands at 5 k-points): 25 s on 4 vCPUs (AMD EPYC).", "s-dftd3, D3 dispersion energies at several volumes (18 atoms): 1 s on 4 vCPUs (Intel Xeon).", "Together these used 30 vCPU-minutes."]}}